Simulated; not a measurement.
{"formula": "Ba2AgO2F", "space_group": "R-3m", "property": "orbital make-up of the electronic states", "method": {"name": "r²SCAN, with Löwdin's projections of the states", "program": "our DFT code", "known_error": "In our tests on 61 crystals, our DFT code and VASP agreed within 0.05 eV on a centre and 1 point on a share nine times in ten, but another choice of orbitals often changes a share by 10 to 60% of itself, and typically moves a centre by 0.1 eV, or by 0.3 for an early metal's d and 0.7 for a metal's p."}, "notes": ["Our DFT code projects the states on free atoms' orbitals, made orthogonal by Löwdin's method, and our own script averages over energy, so counts and shares are approximate.", "A shell's centre is the mean energy of the middle 80% of its filled states, over all its element's atoms, and its marks are the means around their 10% and 90% points. Its count includes its share of the bonds, so a formally empty shell has one too.", "What a shell has below the lowest energy that is counted, as in the 2s bands of N, O and F, is left out, so its count can be short.", "Energies are from the valence-band top, and states are counted down to −12 eV, or −17 for Ba 5p. A shell may have gaps between its marks, so its centre is a mean and needn't be a level. Weight in a distant band can pull a mark far out, and the centre too.", "The shares of the highest filled and the lowest empty state are means over any states that are degenerate with them. Those within 0.3 eV can differ, since a flatter band nearby can outweigh that state.", "The empty d shell of Ba is projected on for the shares, and not for the counts.", "The d shell of Ba is wide enough to take in part of the neighbours' states, so its weight in the filled states can be too high.", "These states are calculated without spin–orbit coupling, which would split Ba 5p.", "The remaining notes are on the crystal's structure and ground state.", "r²SCAN puts Cu's and Ag's filled d levels too high, so such a compound's gap is typically 0.8 to 1.5 eV too narrow, and can close."], "caution": "Some of these results are doubtful; see the notes after them.", "values": {"filled_shells": {"Ag 4d": {"electrons_per_atom": 9.7, "centre_eV": -2.7, "lower_mark_eV": -3.8, "upper_mark_eV": -0.6}, "Ba 5p": {"electrons_per_atom": 5.8, "centre_eV": -11.03, "lower_mark_eV": -11.5, "upper_mark_eV": -10.0}, "O 2p": {"electrons_per_atom": 5.4, "centre_eV": -1.45, "lower_mark_eV": -4.2, "upper_mark_eV": -0.1}, "F 2p": {"electrons_per_atom": 5.8, "centre_eV": -3.91, "lower_mark_eV": -4.1, "upper_mark_eV": -3.7}}, "shares_within_0.3_eV_of_the_valence_band_top_percent": {"O 2p": 65, "Ag 4d": 23, "Ba 5d": 6, "the rest": 6}, "shares_within_0.3_eV_of_the_conduction_band_bottom_percent": {"Ba 5d": 36, "O 2p": 13, "Ag 4d": 7, "F 2p": 1, "the rest": 43}, "shares_of_the_highest_filled_state_percent": {"O 2p": 67, "Ag 4d": 22, "Ba 5d": 5, "F 2p": 1, "the rest": 6}, "shares_of_the_lowest_empty_state_percent": {"O 2p": 18, "Ag 4d": 16, "Ba 5d": 2, "the rest": 64}}, "structure": {"cell": {"a": 4.186, "c": 26.774}, "sites": [["Ag", "3a", 0, 0, 0], ["Ba", "6c", 0, 0, 0.2297], ["O", "6c", 0, 0, 0.0757], ["F", "3b", 0, 0, 0.5]], "relaxed_in": "r²SCAN", "starting_structure": "a calculated one from the Alexandria database"}, "ground_state": {"method": "r²SCAN", "program": "our DFT code", "energy_above_hull_meV_per_atom": 50, "magnetic_order": "none"}, "notes_on_the_results": {"notes": ["The highest energy at which Ba 5p holds most of the states is −10.39 eV, and the next band begins 6.00 eV above that.", "The rest of the states lies in shells that aren't named, such as most elements' outer s, or in no orbital, as between the atoms. At the conduction-band bottom it is so large that the named shells are a poor description. Most metals' empty p shells aren't projected on, so their neighbours' counts and shares take in part of that weight."]}, "run_times": {"this_property": ["Our DFT code, r²SCAN single point with density of states, 2 runs (6 atoms, 7×7×7 k-mesh, 16×16×16 k-mesh for the density of states): 12 to 14 s each on 16 vCPUs (AMD EPYC).", "Of these, the runs added for the analysis of the shells (methods run: r²SCAN) used 3.7 vCPU-minutes.", "Of these, the runs added for the analysis of the band edges (methods run: r²SCAN) used 3.2 vCPU-minutes.", "A calculation may also rest on runs that weren't added for it."]}}